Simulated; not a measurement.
{"material": "amorphous Ge₃₆Sb₁₈Si₁₅Se₃₁", "family": "infrared chalcogenide glasses", "design": {"base": "Ge", "second": "Se", "second_percent": 31, "third": "Si", "third_percent": 15, "fourth": "Sb", "fourth_percent": 18}, "nominal_atomic_percent": {"Ge": 36.0, "Sb": 18.0, "Se": 31.0, "Si": 15.0}, "method": "One cell of this glass, which learned potentials quenched from the melt and DFT then relaxed. One cell's values scatter about the glass's. The melts were cooled under a load, which was chosen to bring six trial glasses near their measured densities. So fast a quench leaves more disorder than a real glass has, and the composition may really crystallise or unmix. VASP then calculated the cells in r²SCAN+rVV10 at one k-point, without spin. A cell counts as relaxed if no force is over 0.15 eV/Å. A learned potential proposes how the ions follow a strain or a field, and directions in which it slides are pinned. That can leave one cell's modulus a fifth too high. The moduli are Voigt's averages, an upper bound. Neighbours are counted within 0.4 Å of the sum of their covalent radii but not across four-membered rings, and their means are over the atoms. The mean bond length averages each kind of bond's median. The formation energy is from the elements' crystals and molecules, whose runs had their own cutoff and k-meshes, with no correction. The electrons' responses are plain r²SCAN's. The spectrum is of independent electrons on a finer mesh, with the empty bands raised by HSE06's shift. Tauc's line is fitted where α is 100,000 to 400,000 per cm. The index is at 1550 nm, from that spectrum alone. The index leaves out the defects' absorption, below the Tauc gap or under 0.25 eV in r²SCAN. A nearly gapless cell's index can be a fifth from the others'.", "check_against_measurements": {"summary": "Against measurements on chalcogenide films and glasses, this method's mean error, and its root-mean-square error in a change, were: density 3% low and 4% (32 cases, and 1 with no value); Young's modulus 14% low and 20% (32 cases); index 7% high and 11% (18 cases); dielectric constant κ 4% high and 24% (8 cases, and 2 with no value); Tauc gap 22% low and 29% (27 cases). Over amorphous materials of all sorts, they were 1% high and 2% for 50 bond lengths, and 1% high and 13% for 53 coordination numbers. Between like materials the Tauc gap did no better than predicting no change. There were too few cases to judge dielectric constant κ. No formation energy or thermal conductivity was compared.", "properties": {"density": {"bar": "met", "least_change_taken_as_resolved": "10%"}, "Young's modulus": {"bar": "missed, with an error in a change of 20%, against a bar of 13% and 44% for predicting no change", "least_change_taken_as_resolved": "22%"}, "refractive index": {"bar": "missed, with an error in a change of 11%, against a bar of 3.5% and 22% for predicting no change", "least_change_taken_as_resolved": "13%"}, "mean bond length": {"bar": "missed, with an error in a change of 2.7% among films, against a bar of 2% and 22% for predicting no change", "least_change_taken_as_resolved": "4%"}, "mean coordination number": {"bar": "missed, with an error in a change of 13% (15% among films), against a bar of 10% and 69% for predicting no change", "least_change_taken_as_resolved": "17%"}}, "failed": {"Tauc gap, between like materials": "an error in a change of 29%, against a bar of 9% and 24% for predicting no change"}}, "atoms_in_the_cell": {"Ge": 36, "Sb": 18, "Se": 31, "Si": 15}, "density_g_per_cm3": 4.697, "youngs_modulus_gpa": 40.706, "mean_coordination": 3.2, "mean_bond_length_angstrom": 2.501, "formation_energy_ev_per_atom": -0.043, "bulk_modulus_gpa": 28.01, "shear_modulus_gpa": 16.182, "failures": [], "structure_from_the_learned_potential": {"cubic_cell_side_angstrom": 13.989, "positions_angstrom": {"Ge": [[11.652, 5.233, 7.72], [4.746, 7.312, 6.511], [7.401, 5.44, 12.333], [1.535, 4.631, 3.843], [7.171, 7.696, 6.845], [4.61, 7.878, 10.428], [3.589, 10.255, 12.95], [7.144, 13.634, 3.777], [12.224, 13.31, 5.553], [12.397, 12.093, 7.814], [0.011, 2.618, 3.916], [12.256, 1.9, 5.582], [1.951, 5.87, 7.433], [5.41, 0.423, 2.292], [0.015, 4.44, 8.087], [3.543, 3.552, 4.781], [1.974, 11.078, 0.776], [5.512, 0.163, 13.797], [8.111, 3.606, 8.095], [5.13, 2.726, 3.111], [8.052, 7.015, 8.991], [9.754, 5.974, 11.727], [1.072, 12.522, 6.426], [8.876, 10.214, 4.295], [6.999, 3.764, 0.074], [0.217, 2.194, 7.079], [13.504, 13.21, 9.777], [6.168, 5.97, 10.236], [9.773, 8.53, 12.122], [8.54, 4.213, 5.714], [7.517, 3.15, 3.755], [9.697, 5.199, 9.298], [8.484, 4.285, 1.853], [7.561, 1.555, 13.344], [11.207, 5.214, 13.572], [4.171, 4.884, 6.813]], "Sb": [[2.982, 8.212, 8.334], [5.497, 3.676, 8.928], [0.497, 10.196, 2.927], [12.991, 12.722, 2.982], [3.589, 12.447, 2.546], [8.145, 9.651, 0.103], [6.039, 10.151, 10.07], [1.119, 0.632, 2.565], [3.584, 8.004, 4.201], [11.994, 0.296, 11.708], [1.047, 6.92, 5.111], [6.128, 11.187, 12.726], [9.277, 11.774, 7.678], [2.168, 1.317, 5.35], [2.601, 10.798, 4.755], [10.795, 3.186, 1.298], [12.402, 8.902, 12.645], [8.795, 9.383, 9.844]], "Se": [[0.212, 0.279, 13.362], [0.458, 6.97, 0.895], [6.84, 7.146, 0.01], [7.608, 2.329, 11.085], [7.512, 7.598, 3.386], [5.605, 10.593, 2.207], [6.013, 13.73, 9.227], [1.948, 2.289, 10.446], [9.198, 1.419, 8.056], [9.281, 12.905, 10.868], [11.718, 5.418, 4.04], [2.916, 11.526, 10.98], [3.318, 7.946, 12.439], [12.133, 2.909, 11.119], [0.577, 3.523, 0.265], [6.233, 0.531, 5.823], [3.85, 2.008, 13.512], [9.897, 1.241, 13.833], [11.767, 7.563, 7.107], [9.823, 12.505, 5.157], [12.146, 11.225, 13.822], [10.657, 7.169, 1.022], [0.522, 5.78, 11.312], [2.671, 13.357, 8.188], [13.539, 9.537, 10.394], [8.862, 1.223, 3.386], [10.996, 9.175, 3.892], [5.796, 11.073, 6.289], [0.056, 10.436, 7.207], [8.857, 12.224, 0.968], [3.789, 5.609, 0.874]], "Si": [[1.052, 0.792, 8.909], [8.117, 0.496, 9.862], [1.661, 5.106, 1.508], [6.836, 12.893, 7.273], [8.496, 6.6, 1.563], [10.944, 3.998, 5.716], [7.794, 9.94, 6.421], [0.258, 12.013, 13.288], [10.731, 7.246, 5.114], [4.796, 3.563, 0.887], [8.48, 6.579, 5.25], [0.15, 3.718, 10.339], [13.627, 5.423, 13.392], [0.621, 11.46, 11.041], [7.633, 11.54, 2.707]]}}, "structure_relaxed_by_dft": {"cubic_cell_side_angstrom": 13.948, "positions_angstrom": {"Ge": [[11.598, 5.182, 7.706], [4.725, 7.333, 6.41], [7.331, 5.42, 12.275], [1.572, 4.64, 3.846], [7.15, 7.661, 6.798], [4.613, 7.909, 10.358], [3.636, 10.193, 12.914], [7.085, 13.611, 3.704], [12.313, 13.19, 5.621], [12.373, 11.826, 7.865], [13.893, 2.696, 3.918], [12.201, 1.854, 5.572], [1.941, 5.93, 7.415], [5.382, 0.433, 2.158], [0.029, 4.436, 8.037], [3.575, 3.589, 4.793], [2.0, 11.028, 0.741], [5.253, 0.176, 13.593], [8.057, 3.568, 8.081], [5.101, 2.71, 3.1], [7.993, 6.972, 8.953], [9.692, 5.878, 11.714], [1.112, 12.446, 6.366], [8.933, 10.287, 4.411], [6.919, 3.754, 0.045], [0.232, 2.202, 7.004], [13.509, 13.159, 9.709], [6.09, 5.952, 10.187], [9.79, 8.425, 12.043], [8.489, 4.163, 5.697], [7.483, 3.135, 3.713], [9.64, 5.159, 9.279], [8.469, 4.263, 1.803], [7.422, 1.501, 13.307], [11.176, 5.181, 13.562], [4.166, 4.919, 6.814]], "Sb": [[2.997, 8.286, 8.255], [5.417, 3.638, 8.893], [0.415, 10.253, 2.867], [13.004, 12.842, 3.002], [3.773, 12.243, 2.464], [8.316, 9.61, 0.091], [6.076, 10.196, 10.086], [1.253, 0.769, 2.74], [3.576, 7.951, 4.061], [12.02, 0.27, 11.683], [1.018, 6.946, 5.076], [6.22, 11.155, 12.761], [9.133, 11.801, 7.721], [2.313, 1.306, 5.435], [2.618, 10.723, 4.637], [10.757, 3.097, 1.271], [12.414, 8.78, 12.572], [8.809, 9.337, 9.777]], "Se": [[0.218, 0.224, 13.343], [0.436, 6.979, 0.913], [6.859, 7.203, 13.935], [7.438, 2.375, 11.061], [7.444, 7.449, 3.374], [5.718, 10.432, 2.282], [5.871, 13.751, 9.212], [1.97, 2.323, 10.401], [9.153, 1.372, 8.09], [9.081, 12.912, 11.026], [11.672, 5.364, 4.015], [2.941, 11.518, 10.959], [3.236, 7.933, 12.32], [12.11, 2.887, 11.102], [0.606, 3.541, 0.252], [6.102, 0.487, 5.749], [3.644, 2.109, 13.563], [9.815, 1.315, 13.591], [11.715, 7.536, 7.112], [9.838, 12.528, 5.208], [12.148, 11.069, 13.802], [10.666, 7.165, 1.048], [0.465, 5.805, 11.243], [2.698, 13.379, 8.106], [13.411, 9.546, 10.286], [8.842, 1.209, 3.326], [10.967, 9.127, 3.865], [5.665, 10.937, 6.413], [0.279, 10.36, 7.254], [8.989, 12.228, 1.084], [3.809, 5.687, 0.922]], "Si": [[1.067, 0.812, 8.871], [7.992, 0.512, 9.893], [1.681, 5.127, 1.514], [6.688, 12.847, 7.264], [8.503, 6.578, 1.536], [10.892, 3.955, 5.707], [7.733, 9.93, 6.459], [0.272, 11.926, 13.225], [10.707, 7.211, 5.102], [4.74, 3.611, 0.915], [8.471, 6.52, 5.221], [0.144, 3.721, 10.303], [13.58, 5.433, 13.354], [0.647, 11.414, 10.976], [7.714, 11.513, 2.754]]}}, "run_times": ["melt and quench on a learned NEP in LAMMPS, and an anneal on PET-MAD-S 1.6, 6 runs (100 atoms): 1,288 to 1,555 s each on 4 vCPUs (AMD EPYC).", "r²SCAN+rVV10 relaxation in VASP, 6 runs (100 atoms): 268 to 971 s each on 16 vCPUs (AMD EPYC, Intel Xeon).", "r²SCAN response to a field in VASP, 4 runs (100 atoms): 1,477 to 7,176 s each on 16 vCPUs (AMD EPYC, Intel Xeon).", "r²SCAN+rVV10 force constants in VASP, 4 runs (100 atoms): 368 to 958 s each on 16 vCPUs (AMD EPYC, Intel Xeon).", "r²SCAN+rVV10 elastic constants in VASP, 6 runs (100 atoms): 667 to 1,630 s each on 16 vCPUs (AMD EPYC, Intel Xeon).", "HSE06 levels in VASP, 4 runs (100 atoms): 123 to 240 s each on 16 vCPUs (AMD EPYC, Intel Xeon).", "r²SCAN optical spectrum in VASP, 4 runs (100 atoms): 398 to 527 s each on 16 vCPUs (AMD EPYC, Intel Xeon)."]}